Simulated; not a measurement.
{"formula": "Ta2RhSi2", "space_group": "C2/m", "property": "orbital make-up of the electronic states", "method": {"name": "r²SCAN, with Löwdin's projections of the states", "program": "our DFT code", "known_error": "In our tests on 61 crystals, our DFT code and VASP agreed within 0.05 eV on a centre and 1 point on a share nine times in ten, but another choice of orbitals often changes a share by 10 to 60% of itself, and typically moves a centre by 0.1 eV, or by 0.3 for an early metal's d and 0.7 for a metal's p."}, "notes": ["Our DFT code projects the states on free atoms' orbitals, made orthogonal by Löwdin's method, and our own script averages over energy, so counts and shares are approximate.", "A shell's centre is the mean energy of the middle 80% of its filled states, over all its element's atoms, and its marks are the means around their 10% and 90% points. Its count includes its share of the bonds, so a formally empty shell has one too.", "Energies are from the Fermi level, and states are counted down to −12 eV, or −17 for Ta 5d and Si 3p. A shell may have gaps between its marks, so its centre is a mean and needn't be a level. Weight in a distant band can pull a mark far out, and the centre too.", "Densities of states are of both spins, and are converged to about 5%, except beside narrow peaks and in dips. Those at the Fermi level are averaged over about 0.1 eV, so beside a steep edge they take in its tail.", "The rest of the states lies in shells that aren't named, such as most elements' outer s, or in no orbital, as between the atoms. Most metals' empty p shells aren't projected on, so their neighbours' counts and shares take in part of that weight.", "These states are calculated without spin–orbit coupling, which would split Ta 5d."], "values": {"filled_shells": {"Ta 5d": {"electrons_per_atom": 4.1, "centre_eV": -2.84, "lower_mark_eV": -6.8, "upper_mark_eV": -0.6}, "Rh 4d": {"electrons_per_atom": 8.4, "centre_eV": -3.75, "lower_mark_eV": -6.2, "upper_mark_eV": -1.3}, "Si 3p": {"electrons_per_atom": 2.9, "centre_eV": -4.59, "lower_mark_eV": -7.8, "upper_mark_eV": -1.7}}, "states_at_the_fermi_level_per_eV_per_atom": 0.31, "mean_states_per_eV_per_atom_in_ranges_from_the_fermi_level": {"−1.5 to 0 eV": 0.51, "−0.3 to 0 eV": 0.49, "0 to 0.3 eV": 0.32, "0 to 1.5 eV": 0.45}, "shares_at_the_fermi_level_percent": {"Ta 5d": 65, "Rh 4d": 19, "Si 3p": 9, "the rest": 7}, "states_at_the_fermi_level_per_eV_per_atom_of_its_element": {"Ta 5d": 0.5, "Rh 4d": 0.3, "Si 3p": 0.072}}, "structure": {"cell": {"a": 10.006, "b": 3.733, "c": 9.144, "beta": 119.12}, "sites": [["Ta", "4i", 0.0245, 0, 0.1859], ["Ta", "4i", 0.1917, 0, 0.6], ["Rh", "4i", 0.2887, 0, 0.1396], ["Si", "4i", 0.3666, 0, 0.9337], ["Si", "4i", 0.4733, 0, 0.613]], "relaxed_in": "r²SCAN", "starting_structure": "a calculated one from the Alexandria database"}, "ground_state": {"method": "r²SCAN", "program": "our DFT code", "energy_above_hull_meV_per_atom": 88, "magnetic_order": "none"}, "notes_on_the_results": {"notes": ["Within 1.5 eV of the Fermi level the density of states, per eV and atom and averaged over about 0.1 eV, is highest (0.69) at +1.00 eV. Within 1.5 eV of the Fermi level it is lowest (0.28) at +0.05 eV."]}, "run_times": {"this_property": ["Our DFT code, r²SCAN single point with density of states (10 atoms, 10×10×10 k-mesh, 19×19×19 k-mesh for the density of states): 2.1 min on 16 vCPUs (Intel Xeon)."]}}